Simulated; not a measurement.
{"formula": "La4SnBi2Se", "space_group": "P2/m", "property": "relaxed structure and formation energy", "method": {"name": "r²SCAN+rVV10", "program": "dft"}, "notes": ["A learned potential took the relaxation's first steps, and DFT finished it. No distortion of lower symmetry was looked for, except any that an order of spins or orbitals brings, so the crystal may be unstable against one.", "The hull is built from a list of measured and predicted phases of these elements, in the same method. Most of those were relaxed by a learned potential and then loosely by DFT, which in a few left the potential's cell as it was.", "Without spin–orbit coupling, which lowers free atoms of Tl, Pb, Bi and Po, the cohesive energy is too high.", "The states at the Fermi level are averaged over about 0.1 eV.", "A label such as La1 counts that element's sites, in the structure's order.", "Our list of phases has no other structure of this formula, so none was compared."], "structure": {"cell": {"a": 7.929, "b": 4.59, "c": 7.963, "beta": 109.42}, "sites": [["La", "2m", 0.2528, 0, 0.759], ["La", "2n", 0.2497, 0.5, 0.2417], ["Sn", "1a", 0, 0, 0], ["Bi", "1f", 0, 0.5, 0.5], ["Bi", "1g", 0.5, 0, 0.5], ["Se", "1e", 0.5, 0.5, 0]], "relaxed_in": "r²SCAN+rVV10", "before_relaxation": {"source": "a calculated one from the Alexandria database", "space_group": "P2/m", "cell": {"a": 7.957, "b": 4.602, "c": 7.993, "beta": 109.41}, "sites": [["La", "2m", 0.2541, 0, 0.76], ["La", "2n", 0.2504, 0.5, 0.2412], ["Sn", "1a", 0, 0, 0], ["Bi", "1f", 0, 0.5, 0.5], ["Bi", "1g", 0.5, 0, 0.5], ["Se", "1e", 0.5, 0.5, 0]]}}, "values": {"formation_energy_eV_per_atom": -1.435, "energy_above_hull_meV_per_atom": 27, "cohesive_energy_eV_per_atom": 4.96, "band_gap_eV": 0.0, "states_at_fermi_level_per_eV_per_atom": 0.13, "unenhanced_sommerfeld_coefficient_mJ_per_K2_per_mol_of_atoms": 0.3, "density_g_per_cm3": 7.12, "volume_Å3_per_atom": 34.16, "magnetic_order": "none", "formation_energy_with_spin_orbit_eV_per_atom": -1.435, "band_gap_with_spin_orbit_eV": 0.0, "states_at_fermi_level_with_spin_orbit_per_eV_per_atom": 0.13, "dimensions_of_bonding": 3, "is_polar": false, "nearest_neighbours_Å": {"La–Se": 3.19, "La–Sn": 3.2, "La–Bi": 3.27}, "neighbours": {"La1": "1 Sn at 3.20 Å, 2 Se at 3.21 Å and 3 Bi at 3.28 Å", "La2": "1 Se at 3.19 Å, 2 Sn at 3.22 Å and 3 Bi (2 at 3.27 and 1 at 3.30 Å)", "Sn": "6 La (2 at 3.20 and 4 at 3.22 Å) [octahedron]", "Bi1": "6 La (4 at 3.28 and 2 at 3.30 Å) [octahedron]", "Bi2": "6 La (4 at 3.27 and 2 at 3.28 Å) [octahedron]", "Se": "6 La (2 at 3.19 and 4 at 3.21 Å) [SeLa₆ octahedron]"}, "lowest_mixture_of_other_formulas": [{"formula": "LaBi", "space_group": "Fm-3m", "share_of_atoms": 0.5, "formation_energy_eV_per_atom": -1.305, "structure_is_from": "the Materials Project"}, {"formula": "La4SnSe3", "space_group": "I4/mmm", "share_of_atoms": 0.333, "formation_energy_eV_per_atom": -1.958, "structure_is_from": "Alexandria"}, {"formula": "LaSn", "space_group": "Cmcm", "share_of_atoms": 0.167, "formation_energy_eV_per_atom": -0.943, "structure_is_from": "the Materials Project"}], "energy_above_that_mixture_meV_per_atom": 27}, "notes_on_the_results": {"notes": ["The values with spin–orbit coupling rest on a further run, with no atom moved. All the others leave it out. The coupling's change in the states at the Fermi level is only rough, above all near a band's edge, since its tetrahedra aren't corrected for the bands' curvature.", "The formation energy is relative to double hcp La, grey Sn, rhombohedral Bi and trigonal Se.", "No lower state came from starting with parallel spins.", "Its electrons could fill whole bands, but these overlap the next by at least 0.73 eV."], "on_the_method": {"known_error": "On compounds with a large volume per atom in our tests, it missed measured formation enthalpies by 0.06 eV per atom and volumes by 1.7% on average. Its competing phases and elements may have used any of our builds. Put on one zero, their energies agreed within 0.13 meV per atom in nine of ten, but about one magnetic run in fifty ended in another state."}}, "run_times": {"relaxation_and_ground_state": ["The learned potential PET-MAD, first guess at the structure, which DFT may not use (8 atoms): 10 s on 4 vCPUs (AMD EPYC).", "r²SCAN+rVV10 single point, 2 runs (8 atoms): 15 s (32 k-points, spin-polarised) and 18 s (120 k-points, light settings) on 4 vCPUs (AMD EPYC).", "r²SCAN+rVV10 single point, 3 runs (8 atoms): from 10 s (120 k-points, spin-polarised, light settings) to 12 s (336 k-points) on 16 vCPUs (AMD EPYC), summing to 33 s.", "r²SCAN+rVV10 relaxation (8 atoms, 128 k-points, 5 steps): 13 s on 16 vCPUs (AMD EPYC).", "r²SCAN+rVV10 single point with band energies (8 atoms, 168 k-points, bands at 236 k-points): 15 s on 16 vCPUs (AMD EPYC).", "r²SCAN+rVV10 single point with density of states (8 atoms, 80 k-points, 640-point k-mesh for the density of states): 12 s on 16 vCPUs (AMD EPYC).", "r²SCAN+rVV10+SOC single point with density of states (8 atoms, 80 k-points, 640-point k-mesh for the density of states): 51 s on 16 vCPUs (AMD EPYC).", "Together these used 36 vCPU-minutes."]}}